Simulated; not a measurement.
{"series": "Hyperfine couplings: added H atoms in amorphous In–Ga–Zn oxide (In:Ga:Zn = 4:1:1)", "what_changes": "the site", "about": "These values are gathered from the members' own records, and the series may have further members that aren't given here. A pair of members is compared in the methods that have both. The methods disagree on it if two put it in opposite orders, each by more than any stated margin, and it's otherwise too close to tell if one is within that margin. Signs are counted likewise. A percentage is null where the mean size is within the margin. Agreement between methods doesn't show that they're right.", "quantities": [{"quantity": "the standard deviation of the whole ESR pattern at charge 0 (with a neutral H atom or a hole on O), in mT", "methods_and_checks": ["Plane-wave PAW DFT in VASP 6.6.1, with the potentials In_d, Ga_d_GW, Zn, O and H, at 450 eV, in a periodic amorphous cell of about 72 metal atoms, made self-consistent at the one k-point (¼, ¼, ¼). Each run begins with a rough one in PBEsol, which in a charged cell gives a BRMIX warning, as it starts from neutral atoms. Every run is a single point at a structure that r²SCAN relaxed in our DFT code, in a cell that a learned potential had quenched. A defect's structure is a minimum from a search about one site. It needn't be the lowest there, nor its charge the stable one. The cell has one defect for about 100 O, and a uniform background cancels any charge. Its O are matched to the perfect film's by the least movement, which also names any vacant site, and a distance from the defect is from the nearest of that site and its H. r²SCAN and LAK are meta-GGAs, and HSE06 is a screened hybrid. A hyperfine coupling, as ESR or ENDOR sees it, is between the cell's one unpaired electron and a nucleus, with the atoms at rest, scalar relativity and no spin–orbit coupling. It has an isotropic (Fermi contact) part and a dipolar one, and its principal values include both. The core's polarisation is included for O, and left out for the metals. The nuclear g-factors are 5.586 for ¹H, −0.758 for ¹⁷O, 1.231 for ¹¹⁵In, 1.344 for ⁶⁹Ga and 0.350 for ⁶⁷Zn, from PySCF's table. An atom's spin is that within its own sphere, so the atoms' spins add up to less than one, and H's small sphere holds only about 37% of a neutral H atom's. The spread is the share of the atoms over which the spin lies, by the participation ratio of their spins' sizes. The pattern's standard deviation is that in field of all the ESR lines together, resolved splittings included, from the couplings of all the cell's In, Ga and H, taken as those isotopes, over all directions, at a g of 2 and in a much greater field. It isn't one line's width, and where one nucleus gives most of it, ESR may see separate lines. In, Ga and Zn count as bonded to O within 2.65, 2.35 and 2.5 Å, and to H within 2.45, 2.2 and 2.25, and H to O within 1.3. Such a form is almost never the stable one, and many sites have none. Of about 2,100, 99% lay over the mean of the two neighbouring charges in HSE06, and a neutral H atom by 1.7 to 3.2 eV. In eight small radicals in r²SCAN, each element's largest principal values were on average within 3% of those of PySCF with all electrons. In another, whose spin lies in a p orbital of O, r²SCAN's isotropic part there was 50% too large, and HSE06's 4%. At a Zn with spin in its d shell, the core's term that is left out can exceed the isotropic coupling. In six defects' cells in r²SCAN, four k-points moved the largest isotropic coupling by at most 3%, though in three the gap closed, so a larger cell, which wasn't tried, might not hold the electron so. LAK's and HSE06's values are at r²SCAN's structure, and would differ at their own. No second code has repeated a film. Against the largest principal values at ten nuclei, of interstitial Zn in ZnSe, H in CaF₂, muonium in MgO and the radicals ZnH, GaO and InO, HSE06's median miss was 5%, with eight within 30%, which passes our bars of 15% and three quarters. r²SCAN's was 5%, and LAK's 6%. But the only Ga and In among them, in GaO and InO, were 46 and 68% too small in HSE06, 30 and 44% in r²SCAN, and 10 and 12% in LAK. We found no measured coupling of a vacancy, or in a film."], "members": [{"member": "cell 1, site 126", "note": "Its form relaxes to another structure in HSE06, and ionises.", "r²SCAN": 16.7, "LAK": 16.7, "HSE06": 17.4}, {"member": "cell 1, site 140", "note": "Its form relaxes to another structure in HSE06, and ionises.", "r²SCAN": 37.6, "LAK": 35.4, "HSE06": 37.5}, {"member": "cell 2, site 167", "note": "Its form relaxes to another structure in HSE06, and ionises."}, {"member": "cell 3, site 163"}, {"member": "cell 5, site 103", "note": "Its form relaxes to another structure in HSE06, and ionises.", "r²SCAN": 21.2, "LAK": 21.5, "HSE06": 22.5}]}, {"quantity": "¹H's isotropic coupling at an H that isn't a hydroxyl's at charge 0 (with a neutral H atom or a hole on O), in MHz", "methods_and_checks": ["Plane-wave PAW DFT in VASP 6.6.1, with the potentials In_d, Ga_d_GW, Zn, O and H, at 450 eV, in a periodic amorphous cell of about 72 metal atoms, made self-consistent at the one k-point (¼, ¼, ¼). Each run begins with a rough one in PBEsol, which in a charged cell gives a BRMIX warning, as it starts from neutral atoms. Every run is a single point at a structure that r²SCAN relaxed in our DFT code, in a cell that a learned potential had quenched. A defect's structure is a minimum from a search about one site. It needn't be the lowest there, nor its charge the stable one. The cell has one defect for about 100 O, and a uniform background cancels any charge. Its O are matched to the perfect film's by the least movement, which also names any vacant site, and a distance from the defect is from the nearest of that site and its H. r²SCAN and LAK are meta-GGAs, and HSE06 is a screened hybrid. A hyperfine coupling, as ESR or ENDOR sees it, is between the cell's one unpaired electron and a nucleus, with the atoms at rest, scalar relativity and no spin–orbit coupling. It has an isotropic (Fermi contact) part and a dipolar one, and its principal values include both. The core's polarisation is included for O, and left out for the metals. The nuclear g-factors are 5.586 for ¹H, −0.758 for ¹⁷O, 1.231 for ¹¹⁵In, 1.344 for ⁶⁹Ga and 0.350 for ⁶⁷Zn, from PySCF's table. An atom's spin is that within its own sphere, so the atoms' spins add up to less than one, and H's small sphere holds only about 37% of a neutral H atom's. The spread is the share of the atoms over which the spin lies, by the participation ratio of their spins' sizes. The pattern's standard deviation is that in field of all the ESR lines together, resolved splittings included, from the couplings of all the cell's In, Ga and H, taken as those isotopes, over all directions, at a g of 2 and in a much greater field. It isn't one line's width, and where one nucleus gives most of it, ESR may see separate lines. In, Ga and Zn count as bonded to O within 2.65, 2.35 and 2.5 Å, and to H within 2.45, 2.2 and 2.25, and H to O within 1.3. Such a form is almost never the stable one, and many sites have none. Of about 2,100, 99% lay over the mean of the two neighbouring charges in HSE06, and a neutral H atom by 1.7 to 3.2 eV. In eight small radicals in r²SCAN, each element's largest principal values were on average within 3% of those of PySCF with all electrons. In another, whose spin lies in a p orbital of O, r²SCAN's isotropic part there was 50% too large, and HSE06's 4%. At a Zn with spin in its d shell, the core's term that is left out can exceed the isotropic coupling. In six defects' cells in r²SCAN, four k-points moved the largest isotropic coupling by at most 3%, though in three the gap closed, so a larger cell, which wasn't tried, might not hold the electron so. LAK's and HSE06's values are at r²SCAN's structure, and would differ at their own. No second code has repeated a film. Against the largest principal values at ten nuclei, of interstitial Zn in ZnSe, H in CaF₂, muonium in MgO and the radicals ZnH, GaO and InO, HSE06's median miss was 5%, with eight within 30%, which passes our bars of 15% and three quarters. r²SCAN's was 5%, and LAK's 6%. But the only Ga and In among them, in GaO and InO, were 46 and 68% too small in HSE06, 30 and 44% in r²SCAN, and 10 and 12% in LAK. We found no measured coupling of a vacancy, or in a film."], "members": [{"note": "Its form relaxes to another structure in HSE06, and ionises.", "r²SCAN": 914.0, "LAK": 915.0, "HSE06": 956.0}, {"note": "Its form relaxes to another structure in HSE06, and ionises.", "r²SCAN": 1063.0, "LAK": 1055.0, "HSE06": 1116.0}, {"note": "Its form relaxes to another structure in HSE06, and ionises."}, {"note": "Its form relaxes to another structure in HSE06, and ionises.", "r²SCAN": 910.0, "LAK": 904.0, "HSE06": 969.0}]}, {"quantity": "⁶⁷Zn's isotropic coupling at the metal with the most spin at charge 0 (with a neutral H atom or a hole on O), in MHz", "methods_and_checks": ["Plane-wave PAW DFT in VASP 6.6.1, with the potentials In_d, Ga_d_GW, Zn, O and H, at 450 eV, in a periodic amorphous cell of about 72 metal atoms, made self-consistent at the one k-point (¼, ¼, ¼). Each run begins with a rough one in PBEsol, which in a charged cell gives a BRMIX warning, as it starts from neutral atoms. Every run is a single point at a structure that r²SCAN relaxed in our DFT code, in a cell that a learned potential had quenched. A defect's structure is a minimum from a search about one site. It needn't be the lowest there, nor its charge the stable one. The cell has one defect for about 100 O, and a uniform background cancels any charge. Its O are matched to the perfect film's by the least movement, which also names any vacant site, and a distance from the defect is from the nearest of that site and its H. r²SCAN and LAK are meta-GGAs, and HSE06 is a screened hybrid. A hyperfine coupling, as ESR or ENDOR sees it, is between the cell's one unpaired electron and a nucleus, with the atoms at rest, scalar relativity and no spin–orbit coupling. It has an isotropic (Fermi contact) part and a dipolar one, and its principal values include both. The core's polarisation is included for O, and left out for the metals. The nuclear g-factors are 5.586 for ¹H, −0.758 for ¹⁷O, 1.231 for ¹¹⁵In, 1.344 for ⁶⁹Ga and 0.350 for ⁶⁷Zn, from PySCF's table. An atom's spin is that within its own sphere, so the atoms' spins add up to less than one, and H's small sphere holds only about 37% of a neutral H atom's. The spread is the share of the atoms over which the spin lies, by the participation ratio of their spins' sizes. The pattern's standard deviation is that in field of all the ESR lines together, resolved splittings included, from the couplings of all the cell's In, Ga and H, taken as those isotopes, over all directions, at a g of 2 and in a much greater field. It isn't one line's width, and where one nucleus gives most of it, ESR may see separate lines. In, Ga and Zn count as bonded to O within 2.65, 2.35 and 2.5 Å, and to H within 2.45, 2.2 and 2.25, and H to O within 1.3. Such a form is almost never the stable one, and many sites have none. Of about 2,100, 99% lay over the mean of the two neighbouring charges in HSE06, and a neutral H atom by 1.7 to 3.2 eV. In eight small radicals in r²SCAN, each element's largest principal values were on average within 3% of those of PySCF with all electrons. In another, whose spin lies in a p orbital of O, r²SCAN's isotropic part there was 50% too large, and HSE06's 4%. At a Zn with spin in its d shell, the core's term that is left out can exceed the isotropic coupling. In six defects' cells in r²SCAN, four k-points moved the largest isotropic coupling by at most 3%, though in three the gap closed, so a larger cell, which wasn't tried, might not hold the electron so. LAK's and HSE06's values are at r²SCAN's structure, and would differ at their own. No second code has repeated a film. Against the largest principal values at ten nuclei, of interstitial Zn in ZnSe, H in CaF₂, muonium in MgO and the radicals ZnH, GaO and InO, HSE06's median miss was 5%, with eight within 30%, which passes our bars of 15% and three quarters. r²SCAN's was 5%, and LAK's 6%. But the only Ga and In among them, in GaO and InO, were 46 and 68% too small in HSE06, 30 and 44% in r²SCAN, and 10 and 12% in LAK. We found no measured coupling of a vacancy, or in a film."], "members": [{"member": "cell 1, site 126, Zn 65 (4 O and 1 H)", "note": "Its form relaxes to another structure in HSE06, and ionises.", "r²SCAN": 22.0, "LAK": 22.0, "HSE06": 29.0}, {"member": "cell 1, site 140, Zn 71 (4 O and 1 H)", "note": "Its form relaxes to another structure in HSE06, and ionises.", "r²SCAN": -45.0, "LAK": -44.0, "HSE06": -43.0}, {"member": "cell 5, site 103, Zn 65 (4 O and 1 H)", "note": "Its form relaxes to another structure in HSE06, and ionises.", "r²SCAN": -57.0, "LAK": -58.0, "HSE06": -51.0}]}]}